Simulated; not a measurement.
{"formula": "HfZrO4", "space_group": "P-1", "property": "surface energy and band edges", "of": {"face": "(1 -1 1)", "termination": "O, with O at 0.38 Å and O at 0.58 Å beneath it as cut"}, "method": {"name": "r²SCAN on a slab, with HSE06 for the band edges that are marked so", "program": "dft", "known_error": "In our tests on ten faces, ionisation energies were on average 0.4 eV off in HSE06 and 0.8 in r²SCAN, and up to 1.1 and 1.7 too low (MgO), and seven faces' affinities 0.3 and 0.4 eV off on average, and up to 0.9 and 1.2; the surface energy is untested."}, "notes": ["The band edges are the crystal's own, and leave out the face's states in the gap.", "The cut breaks 9.0 Hf–O (2.04 to 2.24 Å) and 4.5 Zr–O (2.18 Å) bonds per nm², for the two new faces together.", "The slab is bare and stoichiometric. A learned potential (PET-OMat) chose its cut and starting positions, from which r²SCAN relaxed it, with its middle held. A reconstruction may have been missed.", "The values leave out spin–orbit coupling.", "The remaining notes are on the crystal's structure and ground state.", "The gap in r²SCAN is typically 20 to 30% too narrow, by our tests."], "values": {"surface_energy_J_per_m2": 1.21, "ionisation_energy_eV": 7.15, "electron_affinity_eV": 2.84, "ionisation_energy_hse06_eV": 7.86, "electron_affinity_hse06_eV": 2.48, "gap_at_face_eV": 4.02, "filled_surface_states_above_valence_top_eV": 0.29, "tensile_surface_stress_averaged_over_directions_N_per_m": 3.2, "outer_atoms_move_out_from_slab_middle_A": {"O": -0.01}}, "structure": {"cell": {"a": 5.134, "b": 5.204, "c": 5.313, "alpha": 89.89, "beta": 80.57, "gamma": 89.85}, "sites": [["Hf", "2i", 0.223, 0.4588, 0.2084], ["Zr", "2i", 0.2246, 0.0427, 0.7095], ["O", "2i", 0.0505, 0.7553, 0.9783], ["O", "2i", 0.052, 0.7404, 0.4781], ["O", "2i", 0.429, 0.1673, 0.3436], ["O", "2i", 0.4319, 0.3343, 0.8448]], "relaxed_in": "r²SCAN", "starting_structure": "an ordered model of a disordered alloy, made by putting other elements into a structure from the Materials Project or the Crystallography Open Database and relaxing it with the learned potential PET-OMat", "slab": {"atoms": 72, "thickness_A": 18.9, "surface_cell": {"a": 6.76, "b": 7.32, "gamma": 63.7}}}, "ground_state": {"method": "r²SCAN", "program": "dft", "energy_above_hull_meV_per_atom": 0, "magnetic_order": "none"}, "run_times": {"this_property": ["The learned potential PET-OMat, first guess at the structure, which DFT may not use (12 atoms): 10 s on 4 vCPUs (AMD EPYC).", "The learned potential PET-OMat, screening and relaxations of candidate slabs, 3 runs (at most 128 atoms): from 41 s (1 face) to 5.8 min (13 faces) on 16 vCPUs, summing to 7.8 min.", "r²SCAN relaxation in a fixed cell, 6 runs (cell with vacuum): from 17 s (48 atoms, 9 k-points, 7 steps) to 49 s (24 atoms, 16 k-points, 6 steps) on 16 vCPUs, summing to 2.8 min.", "r²SCAN single point, 5 runs (cell with vacuum): from 12 s (48 atoms, 9 k-points) to 22 s (72 atoms, 9 k-points) on 16 vCPUs, summing to 82 s.", "r²SCAN single point, 7 runs: from 10 s (12 atoms, 72 k-points) to 34 s (48 atoms, 4 k-points, cell with vacuum) on 4 vCPUs, summing to 2.2 min.", "r²SCAN single point with band energies, 3 runs (cell with vacuum): from 26 s (36 atoms, 16 k-points, bands at 38 k-points) to 65 s (72 atoms, 9 k-points, bands at 20 k-points) on 16 vCPUs, summing to 2.3 min.", "r²SCAN single point with band energies, 2 runs (12 atoms, 48 k-points, bands at 1 k-point): 8 to 9 s each on 4 vCPUs (AMD EPYC).", "HSE06 single point with band energies (12 atoms, 48 k-points, bands at 2 k-points): 14 s on 16 vCPUs (AMD EPYC).", "HSE06 single point, 3 runs (cell with vacuum): from 2.8 min (24 atoms, 9 k-points) to 11 min (48 atoms, 4 k-points) on 16 vCPUs (AMD EPYC), summing to 23 min.", "Together these used 10 vCPU-hours.", "These runs were for 3 cuts of its faces together."]}}